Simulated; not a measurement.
{"formula": "Cd3As2", "space_group": "I4_1/acd", "property": "relaxed structure and ground state", "method": {"name": "PBE+D3", "program": "dft", "in_general": "The crystal is relaxed with density functional theory in a plane-wave PAW code, using PBE+D3, with spin. That is PBE, a GGA functional, with the D3(BJ) correction for dispersion forces. DFT starts from a learned potential's guess (PET-MAD or PET-OMat) where that lies near the starting structure, and from the starting structure too where the guess goes far. A few collinear magnetic orders are tried wherever a moment survives, and the relaxation keeps the starting symmetry unless such an order lowers it. All this is at 0 K, for perfectly ordered crystals, without zero-point energy, spin–orbit coupling or a Hubbard U."}, "values": {"volume_Å3_per_atom": 25.57, "density_g_per_cm3": 6.33, "formation_energy_eV_per_atom": -0.027, "band_gap_eV": 0.0, "magnetic_order": "none"}, "structure": {"origin_choice": 2, "cell": {"a": 12.659, "c": 25.526}, "sites": [["Cd", "32g", 0.1098, 0.1345, 0.3242], ["Cd", "32g", 0.117, 0.107, 0.0621], ["Cd", "32g", 0.1182, 0.1129, 0.6995], ["As", "16d", 0, 0.25, 0.2545], ["As", "16e", 0.2387, 0, 0.25], ["As", "32g", 0.0102, 0.0071, 0.6272]], "relaxed_in": "PBE+D3", "starting_structure": "a measured one from the Crystallography Open Database", "before_relaxation": {"space_group": "I4_1/acd", "origin_choice": 2, "cell": {"a": 12.633, "c": 25.427}, "sites": [["Cd", "32g", 0.1078, 0.1383, 0.3225], ["Cd", "32g", 0.1188, 0.1061, 0.0625], ["Cd", "32g", 0.1196, 0.1105, 0.6975], ["As", "16d", 0, 0.25, 0.2507], ["As", "16e", 0.2392, 0, 0.25], ["As", "32g", 0.0079, 0.004, 0.6268]]}}, "measured": ["Measured at 100 K: a = 12.633 Å and c = 25.427 Å (Ali et al., Inorganic Chemistry, 2014; COD 4337945). The relaxed volume is 0.8% larger. In the measured cell, the relaxed fractional coordinates put every atom within 0.10 Å of its measured place."], "notes_on_the_results": {"notes": ["Relaxed Cd₃As₂: space group I4_1/acd, 80 atoms in the primitive cell, 25.57 Å³ per atom, 6.33 g/cm³", "Neighbours: Cd1 has 4 As (2 at 2.66, 1 at 2.69 and 1 at 3.02 Å) and 3 Cd (1 at 3.43, 1 at 3.50 and 1 at 3.51 Å) [CdAs₄ tetrahedron, uneven bonds, angles 100 to 120°]. Cd2 has 4 As at 2.61 to 2.95 Å and 5 Cd at 3.24 to 3.50 Å [CdAs₄ tetrahedron, uneven bonds, angles 100 to 124°]. Cd3 has 4 As at 2.64 to 2.99 Å and 2 Cd at 3.25 and 3.33 Å [CdAs₄ tetrahedron, uneven bonds, angles 95 to 118°]. As1 has 6 Cd (4 at 2.69 and 2 at 2.89 Å). As2 has 6 Cd (2 at 2.61, 2 at 2.64 and 2 at 3.02 Å). As3 has 6 Cd at 2.64 to 2.99 Å.", "Formation energy: −0.027 eV per atom, from hcp Cd (space group P6_3/mmc) and grey As (space group R-3m).", "Magnetism: no moments. No lower state came from starting with parallel spins.", "Band gap (PBE+D3): none, or under 0.05 eV, as the valence and conduction bands touch or nearly do. They are at most 0.01 eV apart, and the search goes no further. The density of states at the Fermi level, averaged over about 0.1 eV, is under 0.02 per eV per atom."]}, "run_times": {"this_calculation": ["The learned potential PET-MAD, first guess at the structure, which DFT may not use (80 atoms): 16 s on 4 vCPUs (AMD EPYC).", "PBE+D3 single point, 5 runs (80 atoms): from 47 s (9 k-points, spin-polarised) to 1.8 min (16 k-points, spin-polarised, light settings) on 16 vCPUs, summing to 5.3 min.", "PBE+D3 relaxation (80 atoms, 3×3×3 k-mesh, 5 steps): 1.7 min on 16 vCPUs (AMD EPYC).", "PBE+D3 single point with band energies, 2 runs (80 atoms, 32 k-points): 56 s (bands at 3 k-points) and 5.0 min (bands at 40 k-points) on 16 vCPUs.", "s-dftd3, D3 dispersion energies at several volumes (80 atoms): 1 s on 4 vCPUs (Intel Xeon).", "Together these used 3.5 vCPU-hours."]}}